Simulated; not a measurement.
{"film": "amorphous In₂O₃", "defect": "two H in an oxygen vacancy", "method": "Plane-wave PAW DFT in VASP 6.6.1, with the potentials In_d, Ga_d_GW, Zn, O and H, at 450 eV, in a periodic amorphous cell of about 72 metal atoms, made self-consistent at the one k-point (¼, ¼, ¼). Each run begins with a rough one in PBEsol, which in a charged cell gives a BRMIX warning, as it starts from neutral atoms. Every run is a single point at a structure that r²SCAN relaxed in our DFT code, in a cell that a learned potential had quenched. A defect's structure is a minimum from a search about one site. It needn't be the lowest there, nor its charge the stable one. The cell has one defect for about 100 O, and a uniform background cancels any charge. Its O are matched to the perfect film's by the least movement, which also names any vacant site, and a distance from the defect is from the nearest of that site and its H. r²SCAN and LAK are meta-GGAs, and HSE06 is a screened hybrid. A shift is a core electron's binding energy, as XPS sees it, less its element's mean in the perfect cell. An initial-state shift has no hole, and is that of the depth of r²SCAN's 1s level, for the metals too. A shift with the hole comes from the cost in total energy of taking an electron from one atom's O 1s, In 3d, Ga 2p or Zn 2p shell and out of the cell, while the valence electrons relax, without spin, and the atoms and the other core electrons are held. That cost less the 1s level's depth is set against its mean over eight O, or two atoms of that metal, drawn at random from the perfect cell, and the difference is added to the initial-state shift. A defect's cell is aligned with the perfect one on the levels of the half of the atoms that lie furthest from the defect. The atoms described are any hydroxyl's O, the nearest metal to any H on metal and, where electrons are trapped, the nearby metal or pair of metals whose spheres gain most s electrons in r²SCAN. Beside an H, those must also match the metals that hold the electrons in our DFT code. If that leaves no O or no metal, the most changed one is added, which is that within 4 Å whose 1s level the defect moves most, up or down. In, Ga and Zn count as bonded to O within 2.65, 2.35 and 2.5 Å, and to H within 2.45, 2.2 and 2.25, and H to O within 1.3.", "film's_making": "The film is modelled by 7 cubic, periodic and stoichiometric cells of 180 atoms, with no surface and no hydrogen of their own. A learned potential cooled each from a melt, at 30 K/ps from 1,900 to 700 K, at no pressure. Most compositions were cooled more slowly, but those like this one then tend to crystallise. 5 more of this film's cells were dropped for beginning to crystallise. r²SCAN relaxed the cells to zero pressure, though a cube keeps a shear stress of about 1 GPa, and aged them: it put a vacancy (neutral, and +2) or a proton at each O, or a hydride beside each metal atom, relaxed, undid that and relaxed again, and kept any form that was over 0.04 eV lower with no O–O or metal–metal bond. A wider search can still find lower ones. A sputtered or ALD film isn't made so, and its structure may differ.", "known_errors": "An initial-state shift can have the wrong sign beside a defect: in our first 450 or so defects, r²SCAN's hole added 0.4 to 1.0 eV at a hydroxyl, and took 0.3 to 1.0 eV from a metal with trapped electrons, 0.2 ± 0.1 from a hydride's metal and 0.1 ± 0.2 from an O beside a vacancy. Beside a charged defect that was alone, with no free carriers, the shifts would be roughly 0.2 eV higher for each positive charge and lower for each negative one, which can be 100% of them, and that isn't added. The few drawn atoms leave the zero of the shifts with a hole unsure by about 0.04 eV, or 8% of a shift of 0.5 eV. In five defects' cells, a cutoff of 600 eV or four k-points moved r²SCAN's shifts by at most 0.01 eV, or 2% of their mean size. Between gases, such shifts were within about 5% of those of PySCF with all electrons, though each metal had only two or three gases. No larger cell was tried, and no second code has repeated a film.", "lab_check": "Against hydroxyls' measured O 1s shifts in eight crystalline hydroxides and oxyhydroxides, r²SCAN's were 14% (0.16 eV) off on average, mostly too small, which passes our bar of 25%. LAK's and HSE06's were 12% off. In amorphous InGaZnO₄, ZnGa₂O₄ and ZnAl₂O₄, seven separations of O 1s from a metal's line, less the same in that metal's own oxide, were 92% (0.23 eV) off in r²SCAN, which misses that bar, though the sources themselves scatter by 0.1 to 0.3 eV. The shifts of metal–metal bonds in GaSe and InSe had the right sign and were 33% too small, but are too few for a test. No shift at a vacancy or a hydride was checked.", "series": "XPS shifts: pairs of H in oxygen vacancies in amorphous In₂O₃", "cell": {"name": "cell 4, site 148", "atoms_with_no_defect": "In72 O108", "side_Å": 13.44, "film's_density_g/cm³": 6.77}, "charge": "0", "hydrogen_is": "two H on metals", "metals_about_the_vacant_site_in_the_perfect_film": "In4", "atoms_within_4_Å_of_the_defect_or_described_below,_by_their_numbers_in_this_cell,_xyz_in_Å": "the vacant site: -0.30 -0.04 -0.19; H 179: 0.00 0.00 0.00; H 180: -1.52 -1.27 -3.36; In 55: -1.11 0.36 -4.12; In 36: 1.06 -1.22 -1.00; In 50: -2.31 -1.03 -1.57; In 23: -0.70 1.09 1.61; In 61: -1.50 -3.45 -3.40; In 5: 0.03 1.79 -1.53; O 79: -0.66 -2.66 -1.64; O 73: -3.37 -2.59 -2.60; O 151: -3.09 0.06 -4.90; O 141: 0.12 -1.20 -5.35; O 164: -1.93 0.97 -1.96; O 146: 0.69 0.10 -2.72; O 163: -2.39 -3.04 -5.25; O 108: -0.76 2.68 0.19; O 86: -2.70 0.72 1.08; In 20: -4.04 -1.81 -4.63; O 175: 0.99 -2.84 0.37; O 142: -2.49 -2.11 0.25; O 150: -0.31 -0.34 3.03; O 96: 1.93 2.34 -0.90; O 87: 3.10 -0.51 -0.77; O 113: 1.11 2.07 2.24; O 155: 2.51 -0.66 1.97; In 40: 1.86 -1.12 -4.20; In 17: -0.95 -2.66 -6.67; In 16: -3.45 1.90 -0.68; O 126: 0.22 -4.51 -4.00; O 105: -0.93 1.46 -5.92; In 13: -0.93 -3.75 0.24; O 95: 2.00 -2.43 -2.54; O 172: -4.36 -0.21 -1.00; In 65: 1.74 0.46 3.54; In 38: 2.15 -2.67 2.02", "atoms": [{"line": "O 1s of atom 108", "is": "the most changed O within 4 Å", "neighbours_(and_how_many_O_each_metal_has)": "In at 2.09 Å (5 O), In at 2.13 Å (6 O), In at 2.13 Å (5 O), In at 2.58 Å (6 O)", "from_the_defect_Å": 2.78, "in_the_perfect_film": "In at 2.10 Å (6 O), In at 2.11 Å (6 O), In at 2.17 Å (6 O), In at 2.61 Å (6 O)", "moved_from_there_Å": 0.08, "initial-state_shift_in_r²SCAN_eV": 0.04, "of_which_the_change_from_the_perfect_film_eV": 0.26, "shift_with_the_hole_eV": {"r²SCAN": -0.01, "LAK": 0.0, "HSE06": -0.02}}, {"line": "In 3d of atom 36", "is": "the nearest metal to an H on metal", "neighbours": "O at 2.12, 2.16, 2.17, 2.20 and 2.33 Å; H at 1.90 Å; nearest metal In at 3.21 Å", "from_the_defect_Å": 1.9, "in_the_perfect_film": "O at 2.05, 2.13, 2.13, 2.16, 2.29 and 2.31 Å; nearest metal In at 3.17 Å", "moved_from_there_Å": 0.09, "initial-state_shift_in_r²SCAN_eV": 0.3, "of_which_the_change_from_the_perfect_film_eV": 0.5, "shift_with_the_hole_eV": {"r²SCAN": 0.13, "LAK": 0.13, "HSE06": 0.13}}, {"line": "In 3d of atom 55", "is": "the nearest metal to an H on metal", "neighbours": "O at 2.12, 2.15, 2.30, 2.33, 2.39 and 2.54 Å; H at 1.84 Å; nearest metal In at 3.14 Å", "from_the_defect_Å": 1.84, "in_the_perfect_film": "O at 2.11, 2.15, 2.22, 2.23, 2.24 and 2.52 Å; nearest metal In at 3.13 Å", "moved_from_there_Å": 0.02, "initial-state_shift_in_r²SCAN_eV": 0.47, "of_which_the_change_from_the_perfect_film_eV": -0.07, "shift_with_the_hole_eV": {"r²SCAN": 0.26, "LAK": 0.28, "HSE06": 0.25}}], "other_atoms_within_4_Å": {"columns": "the atom (and its neighbours), its distance from the defect in Å, its initial-state shift in r²SCAN, and the change in that from the perfect film, in eV", "rows": ["In 50 (5 O and 1 H, was 6 O) 1.97 0.48 0.21", "In 23 (5 O and 1 H, was 6 O) 2.07 0.12 0.49", "In 61 (5 O and 1 H, was 6 O) 2.18 0.07 0.19", "In 5 (5 O and 1 H, was 6 O) 2.29 0.09 0.34", "O 79 (In4) 2.38 0.04 0.10", "O 73 (In4) 2.40 0.18 -0.09", "O 151 (In3) 2.57 -0.29 -0.22", "O 141 (In4) 2.58 -0.05 -0.05", "O 164 (In4) 2.61 0.38 0.09", "O 146 (In4) 2.68 0.01 0.19", "O 163 (In4) 2.73 0.11 0.19", "O 86 (In4) 2.82 0.29 0.08", "In 20 (6 O) 2.87 -0.19 0.07", "O 175 (In3) 3.03 0.09 0.10", "O 142 (In4) 3.05 0.30 0.10", "O 150 (In3) 3.07 -0.06 0.20", "O 96 (In3) 3.16 -0.09 0.09", "O 87 (In4) 3.23 0.07 -0.03", "O 113 (In4) 3.25 0.09 0.06", "O 155 (In3) 3.26 -0.33 -0.03", "In 40 (6 O) 3.49 -0.13 0.04", "In 17 (5 O) 3.63 -0.03 0.08", "In 16 (6 O) 3.73 0.21 -0.07", "O 126 (In4) 3.73 0.26 0.05", "O 105 (In4) 3.79 0.32 -0.20", "In 13 (6 O) 3.79 0.02 0.03", "O 95 (In4) 3.79 0.16 0.03", "O 172 (In4) 3.84 0.22 0.18", "In 65 (6 O) 3.97 -0.24 0.04", "In 38 (4 O) 3.98 -0.23 0.02"]}, "initial-state_shifts_in_r²SCAN_of_the_cell's_107_O": {"mean_change_from_the_perfect_film_of_the_20_within_4_Å_eV": 0.05, "greatest_eV": {"here": 0.65, "at_the_same_sites_in_the_perfect_film": 0.6}, "number_over_+0.8_eV": {"here": 0, "at_the_same_sites_in_the_perfect_film": 0}}, "mean_seconds_for_one_hole_on_16_vCPUs,_with_the_last_two_starting_from_r²SCAN's_orbitals": {"the start in PBEsol": 245, "r²SCAN": 373, "LAK": 556, "HSE06": 2401}, "run_times": ["r²SCAN ground state, with core levels and field gradients, in VASP, 2 runs (180 to 181 atoms): 545 to 721 s each on 16 vCPUs (AMD EPYC, Intel Xeon).", "single points with a core hole in r²SCAN, then LAK, then HSE06, in VASP, 3 runs (181 atoms): 3,519 to 3,634 s each on 16 vCPUs (AMD EPYC, Intel Xeon).", "LAK ground state, with core levels and field gradients, in VASP (181 atoms): 1,112 s on 16 vCPUs (Intel Xeon).", "HSE06 ground state, with core levels and field gradients, in VASP (181 atoms): 2,557 s on 16 vCPUs (Intel Xeon)."]}